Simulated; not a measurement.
{"formula": "Ba3Sr4In4", "space_group": "Immm", "property": "relaxed structure and formation energy", "method": {"name": "r²SCAN", "program": "dft", "known_error": "On alloys and other crystals with few anions or none in our tests, it missed measured formation enthalpies by 0.05 eV per atom and volumes by 1.5% on average. Its competing phases and elements may have used any of our builds. Put on one zero, their energies agreed within 0.13 meV per atom in nine of ten, but about one magnetic run in fifty ended in another state."}, "notes": ["A learned potential took the relaxation's first steps, and DFT finished it. No distortion of lower symmetry was looked for, except any that an order of spins or orbitals brings, so the crystal may be unstable against one.", "The hull is built from a list of measured and predicted phases of these elements, in the same method. Most of those were relaxed by a learned potential and then loosely by DFT, which in a few left the potential's cell as it was.", "The states at the Fermi level are averaged over about 0.1 eV.", "A label such as Ba1 counts that element's sites, in the structure's order.", "The formation energy is relative to bcc Ba, fcc Sr (ferromagnetic in r²SCAN, unlike the real metal; the moments lower that metal by about 8 meV per Sr atom) and tetragonal In.", "Our list of phases has no other structure of this formula, so none was compared."], "caution": "Some of these results are doubtful; see the notes after them.", "structure": {"cell": {"a": 5.781, "b": 8.656, "c": 18.703}, "sites": [["Ba", "2a", 0, 0, 0], ["Ba", "4j", 0.5, 0, 0.3903], ["Sr", "8l", 0, 0.2826, 0.3255], ["In", "4h", 0, 0.1626, 0.5], ["In", "4i", 0, 0, 0.2001]], "relaxed_in": "r²SCAN", "before_relaxation": {"source": "a calculated one from the Alexandria database", "space_group": "Immm", "cell": {"a": 5.756, "b": 8.732, "c": 18.733}, "sites": [["Ba", "2a", 0, 0, 0], ["Ba", "4j", 0.5, 0, 0.3889], ["Sr", "8l", 0, 0.2833, 0.3253], ["In", "4h", 0, 0.1652, 0.5], ["In", "4i", 0, 0, 0.2006]]}}, "values": {"formation_energy_eV_per_atom": -0.412, "energy_above_hull_meV_per_atom": 48, "cohesive_energy_eV_per_atom": 2.49, "band_gap_eV": 0.0, "states_at_fermi_level_per_eV_per_atom": 0.79, "unenhanced_sommerfeld_coefficient_mJ_per_K2_per_mol_of_atoms": 1.87, "density_g_per_cm3": 4.34, "volume_Å3_per_atom": 42.54, "magnetic_order": "ferrimagnetic", "kind_of_order_is_decided_in_this_method": false, "net_moment_μB_per_formula_unit": 0.33, "dimensions_of_bonding": 3, "is_polar": false, "nearest_neighbours_Å": {"In–In": 2.82, "Sr–In": 3.39, "Ba–In": 3.74}, "neighbours": {"Ba1": "6 In (2 at 3.74 and 4 at 4.11 Å), 8 Sr at 4.75 Å and 4 Ba at 4.79 Å", "Ba2": "4 In at 3.81 Å, 6 Sr (4 at 3.98 and 2 at 4.45 Å) and 3 Ba (1 at 4.10 and 2 at 4.79 Å) [4 more In at 4.58 to 4.65 Å]", "Sr": "4 In (1 at 3.39, 1 at 3.43 and 2 at 3.48 Å), 3 Sr (1 at 3.76 and 2 at 4.08 Å) and 3 Ba (2 at 3.98 and 1 at 4.45 Å)", "In1": "1 In at 2.82 Å, 2 Sr at 3.43 Å and 6 Ba (4 at 3.81 and 2 at 4.11 Å)", "In2": "6 Sr (2 at 3.39 and 4 at 3.48 Å) and 1 Ba at 3.74 Å"}, "lowest_mixture_of_other_formulas": [{"formula": "Sr28In11", "space_group": "Imm2", "share_of_atoms": 0.506, "formation_energy_eV_per_atom": -0.388, "structure_is_from": "the Materials Project"}, {"formula": "BaIn", "space_group": "Cmcm", "share_of_atoms": 0.374, "formation_energy_eV_per_atom": -0.579, "structure_is_from": "the Materials Project"}, {"formula": "Ba28In11", "space_group": "Imm2", "share_of_atoms": 0.119, "formation_energy_eV_per_atom": -0.395, "structure_is_by_analogy": true}], "energy_above_that_mixture_meV_per_atom": 48}, "notes_on_the_results": {"notes": ["The magnetic order is undecided, since a rougher run with opposed spins, which are slight within the atomic spheres, ended near or below parallel spins and wasn't followed up. DFT often gives a metal weak moments that the real one lacks, so this one's may not be real."]}, "run_times": {"relaxation_and_ground_state": ["The learned potential PET-MAD, first guess at the structure, which DFT may not use (11 atoms): 9 s on 4 vCPUs (Intel Xeon).", "r²SCAN single point, 2 runs (11 atoms): 20 s (120 k-points, light settings) and 56 s (24 k-points, spin-polarised) on 4 vCPUs (Intel Xeon).", "r²SCAN single point, 8 runs (spin-polarised, light settings): from 9 s (11 atoms, 120 k-points) to 54 s (22 atoms, 64 k-points) on 16 vCPUs, summing to 3.5 min.", "r²SCAN relaxation, 4 runs (11 atoms): from 13 s (192 k-points, 2 steps) to 85 s (96 k-points, spin-polarised, 8 steps) on 16 vCPUs, summing to 2.5 min.", "r²SCAN single point with band energies (11 atoms, 192 k-points, bands at 108 k-points, spin-polarised): 88 s on 16 vCPUs (Intel Xeon).", "Together these used 2.1 vCPU-hours."]}}